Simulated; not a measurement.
{"formula": "MgGa2TeSe6", "space_group": "C2/c", "property": "electric field gradients and quadrupole couplings", "method": {"name": "r²SCAN+rVV10", "program": "dft", "known_error": "In our tests on 74 crystals, 83 quadrupole couplings of various elements lay typically 10% from the measured ones, and within 25% four times in five, though small ones can be far off."}, "notes": ["The gradients are for atoms at rest. Vzz is the tensor's principal value of largest size. A coupling is the size of eQVzz/h, for the isotope's tabulated quadrupole moment Q (Stone, IAEA, INDC(NDS)-0833, 2021). A site's number counts its element's sites in the structure's order.", "Spin–orbit coupling is left out, which can move the gradients at and beside Te. In our tests it moved some heavy elements' by next to nothing, and Bi's in Bi₂Se₃ by over half.", "The remaining notes are on the crystal's structure and ground state.", "Without spin–orbit coupling, a narrow gap in r²SCAN+rVV10 of a compound of Sb, Te, Hg or Tl can be too wide as well as too narrow."], "structure": {"cell": {"a": 13.027, "b": 11.183, "c": 7.073, "beta": 104.98}, "sites": [["Mg", "4e", 0, 0.1032, 0.25], ["Ga", "8f", 0.195, 0.4082, 0.2412], ["Te", "4e", 0, 0.7384, 0.25], ["Se", "8f", 0.1077, 0.0891, 0.6351], ["Se", "8f", 0.131, 0.4287, 0.5275], ["Se", "8f", 0.1425, 0.2151, 0.1125]], "relaxed_in": "r²SCAN+rVV10", "starting_structure": "a calculated one from the Alexandria database"}, "values": {"sites": {"Mg": {"Vzz_1e21_V_per_m2": -0.9, "asymmetry": 0.07, "isotope": "25Mg", "quadrupole_coupling_size_MHz": 4.34, "highest_NQR_line_MHz": 1.3}, "Ga": {"Vzz_1e21_V_per_m2": 4.97, "asymmetry": 0.43, "Vzz_axis": "at 76° to its shortest bond (to Se)", "isotope": "69Ga", "quadrupole_coupling_size_MHz": 20.6, "highest_NQR_line_MHz": 10.6}, "Te": {"Vzz_1e21_V_per_m2": 15.3, "asymmetry": 0.55}, "Se1": {"Vzz_1e21_V_per_m2": 39.2, "asymmetry": 0.57}, "Se2": {"Vzz_1e21_V_per_m2": -31.0, "asymmetry": 0.35}, "Se3": {"Vzz_1e21_V_per_m2": -25.9, "asymmetry": 0.5}}}, "ground_state": {"method": "r²SCAN+rVV10", "program": "dft", "energy_above_hull_meV_per_atom": 79, "magnetic_order": "none"}, "notes_on_the_results": {"notes": ["By Löwdin's projections, Ga's p orbital along the axis of Vzz holds 0.56 electrons, and the two across it 0.59 each on average. These counts move charge from anions to cations, so they compare only between sites with like neighbours, and to about 0.03 electron. In our tests an imbalance of under 0.2 electron followed the gradient poorly."]}, "run_times": {"this_property": ["r²SCAN+rVV10 single point with electric field gradients (20 atoms, 90 k-points): 16 s on 16 vCPUs (AMD EPYC).", "r²SCAN+rVV10 single point (20 atoms, 90 k-points): 30 s on 16 vCPUs (AMD EPYC).", "Together these used 12 vCPU-minutes."]}}